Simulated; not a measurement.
{"formula": "Ta2CoIrSn2", "space_group": "Pm", "property": "band gap under pressure", "method": {"name": "r²SCAN, from cells of slightly less and more volume with the shape and atoms relaxed, at 0 K", "program": "dft", "known_error": "In our tests of r²SCAN on nine mostly stiff crystals without moments, the gap's dE/d ln V was on average 1.0 eV from the measured one and its dE/dP 7 meV per GPa, though a soft crystal's error per GPa can be many times that."}, "notes": ["The slopes leave out spin–orbit coupling, which can change them.", "The remaining notes are on the crystal's structure and ground state.", "r²SCAN puts the magnetic metals Cr, Fe and Co too low in energy beside many of their compounds, so one that has been made can seem unstable, most of all where that element is among its competing phases.", "In an intermetallic compound, boride, carbide or silicide of a transition metal, the gap in r²SCAN can be too wide as well as too narrow.", "With spin–orbit coupling a gap in r²SCAN is usually too narrow, so it needn't be nearer the real one than the gap without."], "caution": "Some of these results are doubtful; see the notes after them.", "structure": {"cell": {"a": 7.437, "b": 4.284, "c": 14.217, "beta": 99.85}, "sites": [["Ta", "1a", 0, 0, 0], ["Ta", "1a", 0.243, 0, 0.7491], ["Ta", "1a", 0.4911, 0, 0.49], ["Ta", "1a", 0.7519, 0, 0.2496], ["Ta", "1b", 0.2416, 0.5, 0.2491], ["Ta", "1b", 0.4888, 0.5, 0.9974], ["Ta", "1b", 0.7439, 0.5, 0.7468], ["Ta", "1b", 0.9935, 0.5, 0.4897], ["Co", "1a", 0.0589, 0, 0.187], ["Co", "1a", 0.3045, 0, 0.9361], ["Co", "1a", 0.8079, 0, 0.4301], ["Co", "1b", 0.3045, 0.5, 0.4297], ["Ir", "1a", 0.5546, 0, 0.6819], ["Ir", "1b", 0.0558, 0.5, 0.6827], ["Ir", "1b", 0.558, 0.5, 0.1858], ["Ir", "1b", 0.8077, 0.5, 0.9363], ["Sn", "1a", 0.1207, 0, 0.3709], ["Sn", "1a", 0.3593, 0, 0.1206], ["Sn", "1a", 0.6079, 0, 0.8742], ["Sn", "1a", 0.8655, 0, 0.6114], ["Sn", "1b", 0.1293, 0.5, 0.8755], ["Sn", "1b", 0.3648, 0.5, 0.6117], ["Sn", "1b", 0.6214, 0.5, 0.3764], ["Sn", "1b", 0.8821, 0.5, 0.1273]], "relaxed_in": "r²SCAN", "starting_structure": "a calculated one from the Open Quantum Materials Database"}, "values": {"gap_slope_with_pressure_meV_per_GPa": 1.8, "gap_slope_with_log_volume_eV": -0.33, "least_direct_gap_slope_with_log_volume_eV": -0.36, "hydrostatic_bulk_modulus_GPa": 187}, "ground_state": {"method": "r²SCAN", "program": "dft", "energy_above_hull_meV_per_atom": 21, "band_gap_eV": 1.17, "band_gap_with_spin_orbit_eV": 1.06, "magnetic_order": "none"}, "notes_on_the_results": {"notes": ["With 2% less and more volume (steps of 0.02 in ln V), and the shape and atoms relaxed, the pressure changes by +3.90 and −3.57 GPa, which is a bulk modulus of 187 GPa. Each 1% of volume changes a by 0.33%, b by 0.33% and c by 0.34%, and the angles too.", "The r²SCAN gap changes by +6 meV when squeezed and by −7 meV when stretched, so dE/d ln V is −0.33 eV and dE/dP is 1.8 meV per GPa.", "The least direct gap changes by +7 meV when squeezed and by −8 meV when stretched, so its dE/d ln V is −0.36 eV and its dE/dP is 1.9 meV per GPa.", "A slope of under 1 eV in the volume is within the method's error, so even its sign is unsure.", "The remaining notes are on the crystal's structure and ground state.", "The ground state's band edges weren't searched for again with spin–orbit coupling, so its gap with that may be too wide."]}, "run_times": {"this_property": ["r²SCAN relaxation in a fixed cell, 7 runs (24 atoms, 100 k-points): from 72 s (3 steps) to 2.4 min (4 steps) on 16 vCPUs (Intel Xeon), summing to 13 min.", "r²SCAN single point with band energies, 3 runs (24 atoms, 24 k-points, bands at 35 k-points): 35 to 47 s each on 16 vCPUs (Intel Xeon), summing to 2.1 min.", "Together these used 4.1 vCPU-hours."]}}